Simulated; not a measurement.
{"formula": "Mg2FeIr5B2", "space_group": "P4/mbm", "property": "magnetic moments under pressure", "method": {"name": "r²SCAN, from cells of slightly less and more volume with the shape and atoms relaxed, at 0 K", "program": "dft", "known_error": "In our tests of r²SCAN on three strongly magnetic metals, the net moment's fall with pressure was within 12% of the measured one in two of them, but three times too small in YFe₂, and in 29 crystals whose d ln m/d ln V was 1 or more, another meta-GGA found no magnetic order in half, and typically differed by a factor of two in the rest."}, "notes": ["The values leave out spin–orbit coupling.", "The remaining notes are on the crystal's structure and ground state.", "r²SCAN can give a metal moments that are too large, or that the real one lacks, and can choose the wrong order."], "structure": {"cell": {"a": 9.375, "c": 2.919}, "sites": [["Mg", "4g", 0.1766, 0.6766, 0], ["Fe", "2a", 0, 0, 0], ["Ir", "2c", 0, 0.5, 0.5], ["Ir", "8j", 0.0711, 0.2141, 0.5], ["B", "4g", 0.3742, 0.8742, 0]], "relaxed_in": "r²SCAN", "starting_structure": "a calculated one from the Materials Project"}, "values": {"log_moment_slope_with_log_volume": 0.61, "hydrostatic_bulk_modulus_GPa": 237}, "ground_state": {"method": "r²SCAN", "program": "dft", "energy_above_hull_meV_per_atom": 0, "magnetic_order": "antiferromagnetic"}, "notes_on_the_results": {"notes": ["With 2% less and more volume (steps of 0.02 in ln V), and the shape and atoms relaxed, in the same magnetic order, the pressure changes by +4.98 and −4.51 GPa, which is a bulk modulus of 237 GPa. Each 1% of volume changes a by 0.36% and c by 0.28%.", "The integral of the spin density's size, which is 0.44 μB per atom, changes by −1.22% when squeezed and by +1.23% when stretched, so d ln m/d ln V is 0.61."]}, "run_times": {"this_property": ["r²SCAN relaxation in a fixed cell, 6 runs (40 atoms, 180 k-points, spin-polarised): from 1.8 min (1 step) to 6.1 min (4 steps) on 16 vCPUs (AMD EPYC), summing to 21 min."]}}